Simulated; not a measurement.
{"material": "amorphous SiO₂/largely crystalline HfO₂ with an oxide layer of 50% Mg and 50% Sr", "family": "dipole layers between amorphous silica and largely crystalline hafnia", "design": {"dopant": "Mg", "codopant": "Sr", "share": 50}, "added_cations_1e14_per_cm2": {"Mg": 3.63, "Sr": 3.63}, "method": "Learned potentials made this structure. NEP89 quenched the two films, and PET-MAD relaxed them, and then, with every mass set to 25 u, melted the middle of the stack at 5000 K, held it at 3200 K for 4.5 ps, cooled it to 1400 K in 9 ps and then to 100 K, and relaxed it. r²SCAN at 500 eV (PAW, Γ point, dipole correction) then relaxed it for up to 12 steps, towards 0.12 eV/Å. Atoms tagged 0 stayed where the potentials put them, and those tagged 2 moved as one body. The undoped stacks' and crystalline oxides' values were calculated beforehand in the DFT code, with the same PAW files. A threshold shift is the vacuum step of a blank, which is the same stack with a layer of HfO₂, less this stack's.", "check_against_measurements": "This method missed its check: for six elements, differences between mean shifts were 0.32 V off, where 0.25 was allowed and predicting no change gives 0.44. That supports a large change's direction, and not its size. The other quantities are unchecked. Measured with Sr alone, in other stacks: the most negative of five caps of unknown dose (Kirsch et al., Applied Physics Letters, 2008), whose shifts were 0.25 to 0.6 V in size (Sivasubramani et al., VLSI Symposium 2007).", "limits": "There is no silicon channel, gate metal or fixed charge, and the layer was put at the interface by hand. The potentials have no explicit long-range electrostatics. PET-MAD's energies favour large dipoles more than r²SCAN's do, so it probably exaggerates differences between layers. The slab's free faces can set its gap. The melt's height is fixed by an assumed volume for each oxide, which the added thickness mostly repeats.", "note": "This is one small glass. Its step scatters from glass to glass by 0.6 to 1.2 V, depending on the layer, so only the mean of many is a prediction. A state's shares are as the DFT code divides it among the atoms, and another division would give other shares.", "zero_of_the_shifts": "The blank only adds HfO₂ to HfO₂, which should shift nothing, yet its vacuum step lies 0.26 ± 0.05 V from that of the stack with no layer, for an unknown cause. So the zero of these shifts is unsure by about that much, and those from the blank were mostly more negative than the measured ones.", "threshold_shift_of_all_cells_V": {"mean": -0.717, "standard_error": 0.08, "cells": 128, "mean_from_the_stack_with_no_layer": -0.452}, "r2SCAN": {"vacuum_step_hafnia_less_silica_eV": -1.433, "slab_gap_eV": 3.852, "highest_filled_state_shares": {"Si": 0.03, "O": 0.95, "Hf": 0.0, "Mg": 0.01, "Sr": 0.01}, "lowest_empty_state_shares": {"Si": 0.0, "O": 0.39, "Hf": 0.61, "Mg": 0.0, "Sr": 0.0}, "threshold_shift_V": -0.709, "largest_force_left_eV_per_angstrom": 1.303, "dopants": {"Mg": {"effective_coordination_number": 3.82, "oxygen_bond_angstrom": 1.963, "share_of_its_oxygens_on_Si": 0.73, "share_of_its_oxygens_on_Hf": 0.27}, "Sr": {"effective_coordination_number": 5.51, "oxygen_bond_angstrom": 2.532, "share_of_its_oxygens_on_Si": 0.8, "share_of_its_oxygens_on_Hf": 0.45}}, "Si_O_Si_bridges": 38, "oxygens_on_one_Si": 20, "O_O_bonds": 0}, "structure_from_the_learned_potentials": {"cell_angstrom": [10.5, 10.5, 29.0], "elements": "Si Si O O O Si O Si Si O O Si O O Si O O O O O O Si O O Si Si Si Si O O O Si O O O O Si O Si O O O O O Si O O O Si O O Si O Si O O Si O O O Si O Si O O O O O Si O Si O Hf O Hf O O O O O O O O O Hf Hf Hf Hf O O O O O O O Hf Hf Hf O O O O O Hf Hf O O O O Hf O Hf O O O Hf O Hf Hf O Hf O O Hf O O O O Hf Hf Hf O Hf O O O O O Hf O Hf O O O O O Mg Sr O Sr O O O O Mg Sr Sr O Mg Mg", "tags": "1101001110111000010010110100001001100010000000110111110001011111001110111111111111212121212221121122212222212222121221221212122121211121211112221111111111111111", "positions_angstrom": [[2.457, 3.701, 14.398], [5.772, 7.564, 9.714], [6.332, 1.3, 5.413], [5.98, 4.796, 16.2], [5.314, 8.679, 8.621], [4.929, 1.329, 6.267], [4.268, 1.233, 12.778], [6.808, 3.256, 10.755], [1.26, 9.64, 13.708], [9.841, 3.925, 7.14], [9.23, 6.066, 13.543], [7.268, 1.05, 16.336], [8.828, 2.024, 13.072], [1.359, 10.039, 5.66], [8.41, 9.022, 7.607], [3.289, 8.158, 5.84], [5.456, 6.79, 6.636], [7.414, 4.4, 11.655], [3.045, 9.826, 7.853], [9.927, 9.384, 7.178], [4.539, 6.64, 10.258], [8.284, 3.799, 7.602], [5.146, 3.029, 10.95], [0.851, 5.195, 17.74], [10.483, 0.13, 6.305], [9.955, 7.232, 12.794], [7.74, 1.018, 6.188], [6.879, 6.454, 7.331], [4.402, 2.863, 6.347], [0.426, 1.409, 7.175], [2.408, 2.137, 10.898], [3.821, 6.833, 6.619], [3.861, 0.31, 5.577], [3.839, 5.451, 17.487], [10.308, 1.238, 10.958], [8.003, 7.577, 7.002], [0.567, 2.962, 7.566], [3.082, 6.84, 8.098], [0.785, 2.54, 10.72], [7.867, 2.301, 7.174], [8.279, 9.181, 9.199], [9.19, 0.723, 5.434], [6.716, 6.516, 8.95], [3.444, 5.372, 5.993], [4.472, 10.071, 8.626], [1.948, 3.514, 6.992], [6.119, 10.35, 16.518], [3.953, 10.269, 10.142], [2.856, 9.693, 6.223], [9.043, 7.832, 11.554], [7.579, 1.856, 10.709], [3.47, 5.833, 9.289], [6.521, 8.322, 10.951], [8.786, 1.26, 11.715], [8.104, 3.951, 9.194], [0.556, 2.949, 9.185], [3.469, 4.04, 6.942], [1.346, 8.249, 9.793], [7.447, 10.14, 6.969], [0.217, 8.304, 13.792], [4.484, 5.333, 15.907], [0.266, 3.799, 11.56], [0.868, 6.819, 10.214], [3.125, 3.6, 12.82], [3.98, 4.497, 8.447], [5.157, 0.792, 7.801], [2.179, 5.63, 10.237], [8.283, 10.206, 11.706], [3.805, 2.414, 11.815], [7.414, 4.981, 6.906], [8.098, 8.896, 10.811], [10.117, 6.104, 9.593], [4.231, 1.487, 19.529], [2.43, 7.949, 19.942], [7.749, 1.266, 19.537], [7.729, 7.73, 17.822], [8.782, 0.398, 16.433], [0.357, 0.272, 14.413], [7.212, 2.074, 17.723], [2.624, 0.282, 19.272], [6.056, 2.681, 19.922], [5.544, 0.101, 19.325], [2.466, 9.653, 23.578], [7.885, 4.781, 18.032], [2.463, 2.969, 22.053], [2.504, 4.032, 18.269], [5.963, 8.218, 22.058], [6.058, 9.038, 18.1], [4.214, 6.814, 21.572], [1.808, 9.849, 12.212], [9.465, 9.649, 23.583], [7.713, 9.336, 21.766], [2.463, 1.592, 23.525], [9.593, 5.472, 19.613], [0.638, 0.085, 17.542], [4.216, 0.303, 23.15], [9.54, 9.289, 18.197], [9.719, 3.966, 18.043], [2.464, 6.843, 23.528], [0.714, 9.336, 21.762], [0.717, 6.815, 21.571], [9.491, 7.982, 19.851], [0.714, 4.086, 21.76], [5.964, 2.969, 22.053], [7.715, 0.302, 23.151], [2.462, 4.401, 23.579], [7.712, 6.816, 21.572], [5.98, 7.876, 19.902], [4.213, 1.565, 21.569], [7.714, 5.552, 23.151], [0.716, 1.564, 21.567], [9.464, 2.968, 22.052], [9.398, 2.673, 19.658], [5.965, 4.397, 23.582], [9.733, 0.174, 19.687], [4.214, 5.553, 23.153], [7.715, 1.564, 21.568], [7.758, 6.462, 19.378], [0.715, 5.552, 23.15], [9.464, 6.839, 23.525], [0.87, 1.285, 19.382], [4.214, 4.087, 21.765], [5.824, 5.436, 19.321], [9.464, 8.218, 22.057], [2.444, 2.776, 19.939], [4.217, 9.339, 21.761], [9.464, 1.588, 23.521], [0.716, 7.967, 17.844], [2.465, 8.219, 22.055], [0.144, 1.428, 15.966], [0.715, 0.303, 23.149], [1.85, 2.36, 15.052], [4.167, 6.754, 19.398], [2.526, 5.441, 19.677], [5.963, 9.647, 23.587], [4.156, 8.236, 17.965], [9.465, 4.399, 23.58], [0.978, 2.62, 17.845], [6.076, 3.903, 18.016], [9.527, 3.116, 16.211], [0.741, 6.638, 19.415], [5.965, 1.587, 23.52], [7.715, 4.087, 21.763], [5.961, 6.838, 23.528], [6.685, 1.982, 15.196], [7.731, 10.01, 18.692], [9.157, 4.828, 10.648], [1.742, 7.068, 15.502], [2.585, 9.301, 14.609], [4.184, 9.343, 12.452], [0.771, 6.705, 11.905], [1.546, 4.983, 14.216], [3.748, 3.929, 15.379], [4.213, 2.765, 17.921], [2.343, 9.12, 18.313], [4.319, 1.273, 15.225], [8.09, 3.954, 14.181], [4.1, 6.583, 15.057], [1.925, 9.968, 10.305], [1.624, 4.986, 12.23]]}, "structure_after_r2SCAN": {"cell_angstrom": [10.5, 10.5, 29.0], "elements": "Si Si O O O Si O Si Si O O Si O O Si O O O O O O Si O O Si Si Si Si O O O Si O O O O Si O Si O O O O O Si O O O Si O O Si O Si O O Si O O O Si O Si O O O O O Si O Si O Hf O Hf O O O O O O O O O Hf Hf Hf Hf O O O O O O O Hf Hf Hf O O O O O Hf Hf O O O O Hf O Hf O O O Hf O Hf Hf O Hf O O Hf O O O O Hf Hf Hf O Hf O O O O O Hf O Hf O O O O O Mg Sr O Sr O O O O Mg Sr Sr O Mg Mg", "tags": "1101001110111000010010110100001001100010000000110111110001011111001110111111111111212121212221121122212222212222121221221212122121211121211112221111111111111111", "positions_angstrom": [[2.654, 3.925, 14.078], [5.795, 7.587, 9.717], [6.332, 1.3, 5.413], [6.234, 5.145, 15.554], [5.314, 8.679, 8.621], [4.929, 1.329, 6.267], [4.5, 1.354, 12.604], [7.128, 3.407, 10.612], [1.617, 9.673, 13.492], [9.841, 3.925, 7.14], [9.402, 6.42, 13.84], [7.436, 1.39, 15.641], [9.182, 2.12, 13.203], [1.359, 10.039, 5.66], [8.41, 9.022, 7.607], [3.289, 8.158, 5.84], [5.456, 6.79, 6.636], [7.682, 4.58, 11.538], [3.045, 9.826, 7.853], [9.927, 9.384, 7.178], [4.567, 6.644, 10.253], [8.284, 3.799, 7.602], [5.466, 3.119, 10.762], [1.365, 5.633, 17.082], [10.483, 0.13, 6.305], [10.034, 7.375, 12.797], [7.74, 1.018, 6.188], [6.879, 6.454, 7.331], [4.402, 2.863, 6.347], [0.426, 1.409, 7.175], [2.643, 2.296, 10.775], [3.821, 6.833, 6.619], [3.861, 0.31, 5.577], [4.193, 6.023, 16.912], [10.595, 1.221, 11.043], [8.003, 7.577, 7.002], [0.567, 2.962, 7.566], [3.082, 6.84, 8.098], [0.996, 2.555, 10.695], [7.867, 2.301, 7.174], [8.279, 9.181, 9.199], [9.19, 0.723, 5.434], [6.716, 6.516, 8.95], [3.444, 5.372, 5.993], [4.472, 10.071, 8.626], [1.948, 3.514, 6.992], [6.324, 10.665, 15.884], [4.061, 10.305, 10.14], [2.856, 9.693, 6.223], [9.012, 7.922, 11.634], [7.975, 2.051, 10.811], [3.505, 5.851, 9.272], [6.551, 8.392, 10.938], [9.079, 1.334, 11.827], [8.104, 3.951, 9.194], [0.556, 2.949, 9.185], [3.469, 4.04, 6.942], [1.183, 8.346, 9.643], [7.447, 10.14, 6.969], [0.48, 8.44, 13.637], [4.746, 5.734, 15.356], [0.444, 3.824, 11.503], [0.79, 6.894, 10.057], [3.511, 3.832, 12.594], [3.98, 4.497, 8.447], [5.157, 0.792, 7.801], [2.153, 5.729, 10.133], [8.393, 10.322, 11.704], [4.102, 2.553, 11.637], [7.414, 4.981, 6.906], [8.133, 8.996, 10.827], [10.091, 6.14, 9.372], [4.718, 1.776, 18.873], [2.992, 8.274, 19.269], [8.362, 1.661, 18.893], [8.327, 8.093, 17.241], [8.874, 0.711, 15.373], [0.71, 0.501, 13.52], [7.689, 2.346, 17.073], [3.078, 0.67, 18.201], [6.594, 2.944, 19.264], [5.881, 0.274, 18.713], [3.008, 9.942, 22.926], [8.367, 5.131, 17.311], [3.006, 3.258, 21.4], [3.023, 4.36, 17.598], [6.505, 8.507, 21.406], [6.56, 9.364, 17.471], [4.756, 7.104, 20.92], [2.372, 9.416, 12.09], [10.008, 9.938, 22.93], [8.256, 9.626, 21.113], [3.005, 1.882, 22.872], [10.092, 5.81, 18.942], [0.645, 0.642, 16.773], [4.758, 0.593, 22.497], [9.986, 9.558, 17.677], [10.26, 4.354, 17.342], [3.006, 7.132, 22.875], [1.256, 9.625, 21.11], [1.259, 7.105, 20.919], [10.021, 8.298, 19.265], [1.256, 4.376, 21.107], [6.506, 3.259, 21.4], [8.257, 0.591, 22.498], [3.004, 4.69, 22.927], [8.255, 7.106, 20.919], [6.54, 8.134, 19.24], [4.755, 1.854, 20.916], [8.257, 5.842, 22.499], [1.259, 1.854, 20.914], [10.007, 3.258, 21.4], [9.92, 3.007, 18.973], [6.508, 4.687, 22.929], [10.236, 0.464, 19.158], [4.756, 5.842, 22.501], [8.258, 1.854, 20.916], [8.227, 6.734, 18.717], [1.257, 5.841, 22.498], [10.007, 7.129, 22.873], [1.326, 1.636, 18.625], [4.757, 4.376, 21.112], [6.312, 5.68, 18.619], [10.007, 8.508, 21.404], [2.976, 3.03, 19.288], [4.76, 9.628, 21.109], [10.006, 1.878, 22.869], [1.23, 8.38, 17.279], [3.008, 8.508, 21.403], [0.091, 1.667, 15.024], [1.257, 0.593, 22.496], [2.069, 2.527, 14.554], [4.689, 7.038, 18.747], [3.017, 5.719, 19.074], [6.506, 9.936, 22.934], [4.744, 8.501, 17.29], [10.007, 4.688, 22.927], [1.453, 3.113, 17.255], [6.619, 4.136, 17.284], [9.847, 3.526, 15.618], [1.276, 6.961, 18.795], [6.508, 1.876, 22.867], [8.257, 4.376, 21.11], [6.504, 7.127, 22.875], [6.632, 2.486, 14.804], [8.211, 10.495, 17.898], [9.42, 4.76, 10.487], [1.915, 7.142, 15.149], [2.751, 9.546, 14.69], [4.636, 9.349, 12.542], [0.631, 6.691, 11.742], [1.692, 5.151, 13.853], [3.72, 4.33, 15.285], [4.739, 3.122, 17.323], [2.98, 9.343, 17.525], [4.352, 1.504, 15.025], [8.167, 4.338, 13.945], [4.367, 6.837, 14.309], [2.123, 9.86, 10.264], [1.789, 5.128, 11.954]]}, "run_times": ["melt and quench of 2 cells with the learned potential PET-MAD, 64 runs (160 atoms): 1,977 to 6,755 s each on 4 vCPUs (AMD EPYC, Intel Xeon).", "r²SCAN relaxation, 128 runs (160 atoms): 87 to 1,146 s each on 16 vCPUs (AMD EPYC, Intel Xeon).", "HSE06 single point, 4 runs (160 atoms): 406 to 487 s each on 16 vCPUs (AMD EPYC)."]}